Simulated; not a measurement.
{"material": "amorphous Ge₂₀As₁₃Te₆₇", "family": "selector and phase-change alloys", "design": {"base": "Te", "second": "Ge", "second_percent": 20, "third": "As", "third_percent": 13, "fourth": null, "fourth_percent": 0}, "nominal_atomic_percent": {"As": 13.0, "Ge": 20.0, "Te": 67.0}, "method": "A learned potential (a NEP) cooled 6 melts of about 100 atoms (starting temperature 1200 K) at 0.7 K/ps, under 0.3 GPa, and another, PET-MAD, annealed them. r²SCAN+rVV10 then relaxed each glass's atoms and volume at 0 K. The melts were cooled under a load, which was chosen to bring six trial glasses near their measured densities. So fast a quench leaves more disorder than a real glass has, and the composition may really crystallise or unmix. VASP then calculated the cells in r²SCAN+rVV10 at one k-point, without spin. A cell counts as relaxed if no force is over 0.15 eV/Å. A learned potential proposes how the ions follow a strain or a field, and directions in which it slides are pinned. That can leave one cell's modulus a fifth too high. The moduli are Voigt's averages, an upper bound. Neighbours are counted within 0.4 Å of the sum of their covalent radii but not across four-membered rings, and their means are over the atoms. The mean bond length averages each kind of bond's median. The formation energy is from the elements' crystals and molecules, whose runs had their own cutoff and k-meshes, with no correction. The electrons' responses are plain r²SCAN's. The spectrum is of independent electrons on a finer mesh, with the empty bands raised by HSE06's shift. Tauc's line is fitted where α is 100,000 to 400,000 per cm. The index is at 1550 nm, from that spectrum alone. The index leaves out the defects' absorption, below the Tauc gap or under 0.25 eV in r²SCAN. A nearly gapless cell's index can be a fifth from the others'.", "check_against_measurements": {"summary": "Against measurements on chalcogenide films and glasses, this method's mean error, and its root-mean-square error in a change, were: density 3% low and 4% (32 cases, and 1 with no value); Young's modulus 14% low and 20% (32 cases); index 7% high and 11% (18 cases); dielectric constant κ 4% high and 24% (8 cases, and 2 with no value); Tauc gap 22% low and 29% (27 cases). Over amorphous materials of all sorts, they were 1% high and 2% for 50 bond lengths, and 1% high and 13% for 53 coordination numbers. Between like materials the Tauc gap did no better than predicting no change. There were too few cases to judge dielectric constant κ. No formation energy or thermal conductivity was compared.", "properties": {"density": {"bar": "met", "least_change_taken_as_resolved": "10%"}, "Young's modulus": {"bar": "missed, with an error in a change of 20%, against a bar of 13% and 44% for predicting no change", "least_change_taken_as_resolved": "22%"}, "refractive index": {"bar": "missed, with an error in a change of 11%, against a bar of 3.5% and 22% for predicting no change", "least_change_taken_as_resolved": "13%"}, "mean bond length": {"bar": "missed, with an error in a change of 2.7% among films, against a bar of 2% and 22% for predicting no change", "least_change_taken_as_resolved": "4%"}, "mean coordination number": {"bar": "missed, with an error in a change of 13% (15% among films), against a bar of 10% and 69% for predicting no change", "least_change_taken_as_resolved": "17%"}}, "failed": {"Tauc gap, between like materials": "an error in a change of 29%, against a bar of 9% and 24% for predicting no change"}}, "remarks": ["Tauc's line is fitted to the cells' mean r²SCAN spectrum of independent electrons, raised by that much, where α is 100,000 to 400,000 cm⁻¹."], "density_g_per_cm3": {"mean": 5.369, "standard_error": 0.02, "cells": 6}, "youngs_modulus_gpa": {"mean": 20.306, "standard_error": 0.744, "cells": 6}, "refractive_index": {"mean": 4.24, "standard_error": 0.074, "cells": 4}, "static_dielectric_constant": {"mean": 23.424, "standard_error": 0.84, "cells": 4}, "tauc_gap_ev": {"mean": 0.724, "standard_error": 0.051, "cells": 4}, "mean_coordination": {"mean": 2.597, "standard_error": 0.011, "cells": 6}, "mean_bond_length_angstrom": {"mean": 2.661, "standard_error": 0.006, "cells": 6}, "formation_energy_ev_per_atom": {"mean": 0.075, "standard_error": 0.003, "cells": 6}, "reuss_lower_bound_on_youngs_modulus_gpa": 18.871, "neighbours": {"As": {"As": {"number": 0.462, "median_distance_angstrom": 2.509}, "Ge": {"number": 0.538, "median_distance_angstrom": 2.483}, "Te": {"number": 2.026, "median_distance_angstrom": 2.649}}, "Ge": {"As": {"number": 0.35, "median_distance_angstrom": 2.483}, "Ge": {"number": 0.183, "median_distance_angstrom": 2.484}, "Te": {"number": 3.267, "median_distance_angstrom": 2.635}}, "Te": {"As": {"number": 0.393, "median_distance_angstrom": 2.649}, "Ge": {"number": 0.975, "median_distance_angstrom": 2.635}, "Te": {"number": 0.786, "median_distance_angstrom": 2.813}}}, "spectrum": {"note": "Near and below the gap it includes the defect states that so fast a quench leaves.", "photon_energy_ev": [0.2, 0.7, 1.2, 1.7, 2.2, 2.7, 3.2, 3.7], "epsilon_2": [0.0, 0.784, 6.24, 12.296, 15.261, 14.921, 13.351, 11.969]}, "notes_on_the_results": {"remarks": ["HSE06's highest filled and lowest empty levels at Γ, which may be a defect's, lie 0.86, 0.76, 0.78, 0.85 eV apart in the cells. It puts the six levels on each side of the gap 0.35 eV further apart, on average, than r²SCAN does.", "The cells' own indices are 4.112, 4.375, 4.360, 4.112, and those cells' mean density is 5.372 g/cm³.", "These cells' mean spectrum absorbs at the index's wavelength (α is about 10,000 cm⁻¹), so that figure is the real part."]}, "run_times": ["melt and quench on a learned NEP in LAMMPS, and an anneal on PET-MAD-S 1.6, 6 runs (98 to 102 atoms): 897 to 1,149 s each on 4 vCPUs (AMD EPYC).", "r²SCAN+rVV10 relaxation in VASP, 6 runs (98 to 102 atoms): 806 to 1,910 s each on 16 vCPUs (AMD EPYC, Intel Xeon).", "r²SCAN response to a field in VASP, 4 runs (98 to 102 atoms): 1,961 to 3,389 s each on 16 vCPUs (AMD EPYC, Intel Xeon).", "r²SCAN+rVV10 force constants in VASP, 4 runs (98 to 102 atoms): 547 to 1,022 s each on 16 vCPUs (AMD EPYC, Intel Xeon).", "r²SCAN+rVV10 elastic constants in VASP, 6 runs (98 to 102 atoms): 855 to 1,613 s each on 16 vCPUs (AMD EPYC, Intel Xeon).", "HSE06 levels in VASP, 4 runs (98 to 102 atoms): 203 to 274 s each on 16 vCPUs (AMD EPYC, Intel Xeon).", "r²SCAN optical spectrum in VASP, 4 runs (98 to 102 atoms): 563 to 1,062 s each on 16 vCPUs (AMD EPYC, Intel Xeon)."]}